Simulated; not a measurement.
{"formula": "Ga2SiTe", "space_group": "I-42d", "property": "Seebeck coefficient against doping and temperature", "of": {"carriers": "holes"}, "method": {"name": "Boltzmann equation at a constant relaxation time, on HSE06's bands with spin–orbit coupling, as our own script fitted them to its levels and r²SCAN's", "program": "The DFT code and BoltzTraP2 26.3.1", "known_error": "In our tests on 16 doped crystals with gaps under 1 eV in r²SCAN, it missed 66 measured coefficients by 20 μV/K in the median, and nine in ten by under 70."}, "notes": ["BoltzTraP2 interpolated the bands from 377 k-points that symmetry leaves distinct, and misses further points near the edges by about 2 meV.", "Each mass is that of one parabolic band with as many holes and the same conductivity or Seebeck coefficient.", "The values without an axis are for grains of all orientations side by side.", "While one sign of carrier conducts, the coefficient depends on how the relaxation time changes with energy, and not on its length. The second set of values has scattering in proportion to the density of states, which in doped crystals missed measurements by more, nearly always falling short, and sometimes had the wrong sign.", "Doping only moves the Fermi level in the static crystal's bands, which is crude at 10²¹ per cm³. Phonon drag and polarons are left out, and whether the crystal can be so doped or so heated isn't calculated.", "The remaining notes are on the crystal's structure and ground state.", "Without spin–orbit coupling, a narrow gap in r²SCAN+rVV10 of a compound of Sb, Te, Hg or Tl can be too wide as well as too narrow.", "With spin–orbit coupling a gap in r²SCAN+rVV10 is usually too narrow, so it needn't be nearer the real one than the gap without."], "caution": "Some of these results are doubtful; see the notes after them.", "values": {"net_doping_per_cm3": [1e+18, 1e+19, 1e+20, 1e+21], "seebeck_coefficient_microvolt_per_K": {"300 K": [377, 211, 92, 34], "600 K": [522, 330, 166, 67], "900 K": [599, 405, 224, 97]}, "seebeck_coefficient_with_scattering_by_density_of_states_microvolt_per_K": {"300 K": [256, 102, 45, 14], "600 K": [399, 215, 88, 27], "900 K": [484, 292, 131, 41]}, "seebeck_coefficient_by_axis_microvolt_per_K": {"a": {"300 K": [370, 206, 92, 34], "600 K": [520, 328, 166, 67], "900 K": [598, 404, 224, 96]}, "c": {"300 K": [397, 223, 91, 35], "600 K": [528, 335, 166, 69], "900 K": [602, 407, 225, 100]}}, "conductivity_over_relaxation_time_1e18_per_ohm_m_s": {"300 K": [0.08, 0.74, 6.7, 56], "600 K": [0.069, 0.68, 6.5, 56], "900 K": [0.065, 0.64, 6.2, 55]}, "conductivity_over_relaxation_time_by_axis_1e18_per_ohm_m_s": {"a": {"300 K": [0.088, 0.79, 7.0, 58], "600 K": [0.073, 0.72, 6.7, 58], "900 K": [0.067, 0.67, 6.5, 57]}, "c": {"300 K": [0.066, 0.64, 6.2, 52], "600 K": [0.062, 0.62, 6.0, 52], "900 K": [0.059, 0.59, 5.7, 51]}}, "undoped_seebeck_coefficient_microvolt_per_K": {"900 K": -117}, "undoped_seebeck_coefficient_with_scattering_by_density_of_states_microvolt_per_K": {"900 K": 416}, "undoped_seebeck_coefficient_by_axis_microvolt_per_K": {"a": {"900 K": -161}, "c": {"900 K": 5}}, "undoped_conductivity_over_relaxation_time_1e18_per_ohm_m_s": {"900 K": 0.0034}, "undoped_conductivity_over_relaxation_time_by_axis_1e18_per_ohm_m_s": {"a": {"900 K": 0.0038}, "c": {"900 K": 0.0027}}, "undoped_carriers_of_each_sign_per_cm3": {"900 K": 2.5e+16}, "fermi_level_below_the_valence_band_top_eV": {"300 K": [-0.04, 0.03, 0.15, 0.44], "600 K": [-0.15, -0.03, 0.13, 0.43], "900 K": [-0.3, -0.12, 0.08, 0.42]}, "conductivity_mass_in_electron_masses": {"300 K": [0.35, 0.38, 0.42, 0.5], "600 K": [0.41, 0.41, 0.44, 0.51], "900 K": [0.44, 0.44, 0.45, 0.51]}, "seebeck_mass_in_electron_masses": {"300 K": [0.4, 0.49, 0.7, 1.2], "600 K": [0.62, 0.65, 0.76, 1.2], "900 K": [0.77, 0.78, 0.85, 1.2]}, "highest_power_factor_over_relaxation_time_1e10_W_per_m_K2_s": {"300 K": 6.7, "600 K": 25, "900 K": 52}, "doping_at_that_power_factor_per_cm3": {"300 K": 1e+21, "600 K": 1e+21, "900 K": 1e+21}, "seebeck_coefficient_at_that_power_factor_microvolt_per_K": {"300 K": 34, "600 K": 67, "900 K": 97}, "with_a_coefficient_of_at_least_100_microvolt_per_K": {"highest_power_factor_over_relaxation_time_1e10_W_per_m_K2_s": {"300 K": 5.7, "600 K": 22, "900 K": 51}, "doping_at_that_power_factor_per_cm3": {"300 K": 8e+19, "600 K": 4e+20, "900 K": 9e+20}, "seebeck_coefficient_at_that_power_factor_microvolt_per_K": {"300 K": 100, "600 K": 101, "900 K": 100}}, "gap_of_these_bands_eV": 1.28}, "structure": {"cell": {"a": 5.882, "c": 11.786}, "sites": [["Ga", "8d", 0.2003, 0.25, 0.125], ["Si", "4a", 0, 0, 0], ["Te", "4b", 0, 0, 0.5]], "relaxed_in": "r²SCAN+rVV10", "starting_structure": "a calculated one from the Alexandria database"}, "ground_state": {"method": "r²SCAN+rVV10", "program": "dft", "energy_above_hull_meV_per_atom": 28, "magnetic_order": "none"}, "notes_on_the_results": {"notes": ["The bands are r²SCAN's, corrected by a fit to HSE06's own levels at 53 k-points. Near the edges the fit misses a point that is left out of it by about 4 meV, on average.", "The bands have a gap of 1.28 eV, against a gap of 0.95 eV in r²SCAN with spin–orbit coupling.", "Within 0.3 eV of their top, the valence bands have maxima at Γ (one valley) and at Γ (one valley, 0.08 eV lower).", "The undoped values hang on the gap, and the coefficient above all on the assumption that electrons and holes have the same relaxation time. At 900 K the two sets disagree even in its sign, so the bands alone don't settle it. At 900 K they hold only for a perfect crystal, since a real one's defects can outnumber so few carriers. At 300 and 600 K the gap is too wide for the sums to give them.", "The highest power factor is sought among the dopings of 10¹⁷ to 10²¹ per cm³ that give the coefficient the carriers' own sign, and leave the Fermi level within 0.5 eV of the gap. At 300, 600 and 900 K it is still rising at one of those limits. At 300, 600 and 900 K its coefficient is under 100 μV/K in size, so the carriers' own conduction of heat would leave a poor thermoelectric."]}, "run_times": {"this_property": ["r²SCAN single point, 2 runs (8 atoms): 5 s (75 k-points) and 9 s (200 k-points) on 4 vCPUs (AMD EPYC).", "r²SCAN single point with band energies, 4 runs (8 atoms, 75 k-points): from 4 s (bands at 6 k-points) to 21 s (bands at 49 k-points) on 4 vCPUs, summing to 38 s.", "r²SCAN+SOC single point with band energies, 5 runs (8 atoms, 75 k-points): from 18 s (bands at 57 k-points) to 73 s (bands at 109 k-points) on 16 vCPUs, summing to 3.3 min.", "r²SCAN+SOC single point with band energies, 2 runs (8 atoms, 75 k-points, bands at 5 k-points): 12 to 36 s each on 4 vCPUs.", "Gaussian-process model of a hybrid's correction to the bands, 3 runs: 3 to 5 s each on 4 vCPUs (Intel Xeon), summing to 12 s.", "HSE06+SOC single point with band energies, 2 runs (8 atoms, 16 k-points, light settings): 3.1 min (bands at 20 k-points) and 4.2 min (bands at 28 k-points) on 16 vCPUs (AMD EPYC).", "BoltzTraP2, band interpolation and Boltzmann transport (8 atoms, 18 bands, 377 irreducible k-points): 25 s on 4 vCPUs (Intel Xeon).", "BoltzTraP2, band interpolation and search for valleys (8 atoms, 18 bands, 377 irreducible k-points): 26 s on 4 vCPUs (Intel Xeon).", "Together these used 3.0 vCPU-hours."]}}